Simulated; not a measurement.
{"material": "amorphous Hf₄₉Al₂₉Zr₂₂ oxynitride with 45% N", "nominal_atomic_percent": {"Al": 11.53, "Hf": 19.49, "N": 27.1, "O": 33.12, "Zr": 8.75}, "how_its_cells_were_made": "The learned potential PET-MAD-S 1.6 cooled 6 melts of about 103 atoms (starting temperature 4300 to 4500 K) at 94 to 99 K/ps, with its pressure corrected to DFT's, to 45% of their starting temperature, and then to 300 K in a few ps. VASP, in r²SCAN+rVV10 without spin, then relaxed each glass's atoms and volume at 0 K. Springs kept the hot anions from pairing. So fast a quench leaves more disorder than a real glass has, and the composition may really crystallise or unmix.", "cell": "Number 2 of 6. One cell's values scatter about the glass's.", "atoms_in_the_cell": {"Al": 12, "Hf": 20, "N": 28, "O": 34, "Zr": 9}, "structure": {"method": "A learned potential's quench, last relaxed in r²SCAN+rVV10 by our DFT code.", "cubic_cell_side_angstrom": 10.851, "positions_angstrom": {"Al": [[3.38, 1.19, 4.62], [10.46, 4.04, 6.22], [1.96, 2.96, 10.11], [0.11, 9.7, 7.52], [9.13, 10.65, 9.58], [9.99, 2.38, 8.94], [8.28, 8.87, 7.1], [10.36, 7.97, 5.18], [4.65, 7.06, 1.04], [7.87, 9.88, 1.22], [10.39, 5.36, 3.28], [3.55, 0.99, 0.15]], "Hf": [[2.98, 9.59, 2.53], [0.58, 1.23, 4.97], [1.85, 5.89, 0.65], [7.77, 4.48, 8.61], [4.72, 6.06, 6.64], [10.04, 4.31, 0.53], [5.93, 2.91, 5.84], [2.85, 9.13, 6.37], [5.84, 10.55, 6.97], [9.89, 7.62, 10.01], [5.16, 5.18, 3.37], [2.4, 1.14, 7.75], [2.55, 3.71, 5.75], [7.06, 2.05, 10.7], [6.66, 7.64, 9.4], [4.45, 4.82, 9.63], [0.18, 0.98, 1.34], [7.7, 6.64, 1.58], [8.47, 10.72, 3.92], [2.62, 3.36, 2.3]], "N": [[6.8, 4.3, 4.11], [9.5, 9.17, 8.53], [2.09, 2.38, 3.98], [0.89, 2.63, 6.33], [3.54, 5.34, 4.85], [6.98, 1.65, 4.47], [0.92, 4.62, 9.97], [8.95, 5.13, 2.07], [6.57, 4.75, 6.81], [8.81, 3.31, 10.1], [4.36, 7.94, 2.66], [6.65, 1.61, 7.2], [2.05, 1.88, 0.88], [3.97, 2.25, 6.05], [5.78, 6.79, 5.08], [1.16, 4.92, 2.47], [8.31, 6.34, 9.46], [9.55, 4.65, 4.73], [6.84, 10.16, 2.72], [8.8, 8.31, 0.84], [6.68, 9.01, 7.98], [7.42, 2.31, 1.71], [4.08, 0.2, 3.29], [9.24, 3.44, 7.44], [3.42, 4.58, 7.87], [1.73, 10.05, 8.3], [3.42, 6.85, 10.44], [9.53, 1.59, 4.35]], "O": [[9.41, 10.58, 1.96], [3.34, 1.82, 9.41], [3.46, 5.63, 2.1], [3.19, 4.08, 0.15], [8.93, 1.04, 8.42], [10.28, 0.83, 10.42], [4.02, 10.58, 7.68], [2.27, 0.18, 5.67], [1.77, 7.8, 1.84], [10.43, 0.16, 6.47], [10.71, 6.5, 0.66], [5.22, 1.33, 0.57], [0.69, 8.49, 6.35], [0.92, 5.26, 6.52], [0.92, 2.14, 8.87], [4.58, 3.22, 2.91], [6.1, 7.99, 0.4], [5.86, 5.72, 1.44], [0.42, 9.2, 0.1], [7.86, 10.16, 5.86], [0.14, 6.99, 3.81], [5.49, 6.3, 8.66], [8.89, 7.51, 6.1], [4.85, 9.45, 5.55], [3.21, 10.09, 0.43], [7.52, 7.35, 3.35], [7.66, 10.83, 10.59], [10.28, 2.74, 1.79], [1.05, 10.36, 2.59], [2.48, 8.55, 4.41], [9.84, 9.2, 4.03], [0.92, 7.39, 9.14], [6.15, 3.71, 9.71], [3.2, 7.35, 7.26]], "Zr": [[5.79, 8.59, 3.91], [7.63, 5.77, 5.28], [8.41, 3.15, 3.34], [10.64, 8.64, 2.09], [1.72, 5.77, 8.23], [8.6, 1.53, 6.5], [2.37, 6.65, 3.59], [5.83, 1.28, 2.7], [2.15, 8.87, 9.96]]}}, "density": {"method": "The volume that VASP's r²SCAN+rVV10 gave after the learned potential's quench.", "known_error": "It was 4% from the measured density (root mean square) in 45 oxide glasses and dense films.", "g_per_cm3": 7.34}, "thermal_conductivity": {"method": "Calculated by the harmonic theory of Allen and Feldman, in r²SCAN+rVV10 without spin, by our plane-wave PAW DFT code. That relaxed the cell's atoms again at its volume, to 0.003 eV/Å, and found its force constants by perturbation theory, at 500 eV and Γ. They were interpolated to 4×4×4 wavevectors, with the long-ranged forces of the Born charges. A mode's diffusivity sums its couplings to the others by the heat flux, and we gave that sum's delta function a Gaussian's standard deviation of 1.2 meV, which is four spacings of the lower half of the modes. The modes have Bose–Einstein statistics, and the structure is frozen at every temperature. Anharmonicity, the long free paths of sound waves, any electrons' heat and a film's interfaces are left out.", "known_error": "It usually reads low, and it failed its check on films. For about 55 bulk oxide glasses at room temperature, it gave a median 0.8 of the measured value, and 0.65 to 1.1 for eight in ten. About a quarter of those were measured as diffusivities, which we multiplied by our own heat capacities. For 19 oxide and nitride films the median was 0.8 too, but that range was 0.5 to 1.6, and it predicted the changes between one laboratory's films no better than assuming none. In–Zn and In–Ga–Zn oxides read 0.45 to 0.75, and no oxide of Hf or Zr could be checked. Other temperatures are nearly unchecked, and the cold values can be much lower still, as Si₃N₄'s was at 100 K.", "at_300_k_w_per_m_k": 0.772, "along_x_y_and_z_at_300_k_w_per_m_k": [0.795, 0.771, 0.748], "by_temperature_w_per_m_k": {"100 K": 0.364, "150 K": 0.509, "200 K": 0.622, "250 K": 0.708, "300 K": 0.772, "400 K": 0.854, "500 K": 0.901, "600 K": 0.93}}, "dielectric_response": {"method": "Perturbation theory in r²SCAN+rVV10 by our DFT code, on a shifted 2×2×2 mesh, with the ions' part from the harmonic modes at Γ. One soft mode can dominate that part in a cell.", "known_error": "These weren't themselves checked against measurements. In 356 oxide cells both constants were a median 2% above those of a method in VASP, whose static constant erred by about 25% against measured oxides. That one was 1.6 to 1.8 times too high for five of nine films with much La or Zr, and only 0.4 to 0.6 of the four highest measured constants, those of Nb₂O₅, SrTa₂O₆, LaLuO₃ and a bismuth borate.", "electronic_dielectric_constant": 5.41, "static_dielectric_constant": 20.8, "mean_born_charges_e": {"Al": 2.89, "Hf": 4.72, "N": -3.08, "O": -2.54, "Zr": 4.86}}, "run_times": ["r²SCAN+rVV10 relaxation, perturbation theory with a field and Allen–Feldman sums in our DFT code (103 atoms): 811 s on 16 vCPUs (AMD EPYC)."]}